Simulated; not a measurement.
{"formula": "Ba2Pd4In3Sn", "space_group": "P-4m2", "property": "surface energy and work function", "of": {"face": "(0 0 1)", "terminations": ["Pd, with InSn at 1.31 Å beneath it as cut", "Ba, with In at 1.28 Å beneath it as cut"]}, "method": {"name": "r²SCAN on a slab", "program": "dft", "known_error": "In our r²SCAN tests, work functions were 0.2 eV too low on average and up to 0.7 (37 faces of 16 crystals), and five elements' mean surface energies within 21% of measurement; compounds' are untested."}, "notes": ["The surface stress is rough: in our test on one face of a metal, it went from 0.8 to 1.9 N/m with the mesh and the thickness.", "The cut breaks 17.2 Ba–Pd (3.71 Å), 8.6 Ba–In (3.67 Å), 8.6 Ba–Sn (3.67 Å) and 4.3 Pd–In (2.74 Å) bonds per nm², for the two new faces together.", "The slab's two sides differ, so its energy and stress are their means, and any pair of numbers is in the order of the terminations.", "The slab is bare and stoichiometric. A learned potential (PET-OMat) chose its cut and starting positions, from which r²SCAN relaxed it, with its middle held. A reconstruction may have been missed, and no other thickness was tried.", "The values leave out spin–orbit coupling."], "structure": {"cell": {"a": 4.826, "c": 10.595}, "sites": [["Ba", "2g", 0, 0.5, 0.239], ["Pd", "1a", 0, 0, 0], ["Pd", "1b", 0.5, 0.5, 0], ["Pd", "2g", 0, 0.5, 0.6235], ["In", "1c", 0.5, 0.5, 0.5], ["In", "2g", 0, 0.5, 0.8822], ["Sn", "1d", 0, 0, 0.5]], "relaxed_in": "r²SCAN", "starting_structure": "a calculated one from the Alexandria database", "slab": {"atoms": 10, "thickness_A": 10.6, "surface_cell": {"a": 4.83, "b": 4.83, "gamma": 90.0}}}, "values": {"mean_surface_energy_J_per_m2": 0.86, "work_function_eV": [4.36, 1.88], "mean_tensile_surface_stress_averaged_over_directions_N_per_m": -0.6, "outer_atoms_move_out_from_slab_middle_A": [{"Pd": -0.27}, {"Ba": -0.2}]}, "ground_state": {"method": "r²SCAN", "program": "dft", "energy_above_hull_meV_per_atom": 23, "magnetic_order": "none"}, "notes_on_the_results": {"notes": ["Another cut of this face gives 0.85 J/m², as the mean of its two sides."]}, "run_times": {"this_property": ["The learned potential PET-OMat, first guess at the structure, which DFT may not use (10 atoms): 11 s on 4 vCPUs (AMD EPYC).", "The learned potential PET-OMat, screening and relaxations of candidate slabs, 3 runs (at most 112 atoms): from 48 s (1 face) to 7.0 min (13 faces) on 16 vCPUs (AMD EPYC), summing to 8.9 min.", "r²SCAN relaxation in a fixed cell, 5 runs (cell with vacuum): from 22 s (20 atoms, 36 k-points, 4 steps) to 1.9 min (30 atoms, 32 k-points, 5 steps) on 16 vCPUs, summing to 5.9 min.", "r²SCAN single point, 8 runs: from 19 s (20 atoms, 64 k-points, cell with vacuum) to 1.7 min (30 atoms, 60 k-points, cell with vacuum) on 16 vCPUs, summing to 8.5 min.", "r²SCAN single point (10 atoms, 144 k-points, cell with vacuum): 2.0 min on 4 vCPUs (Intel Xeon).", "Together these used 6.4 vCPU-hours.", "These runs were for 5 cuts of its faces together."]}}